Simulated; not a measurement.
{"formula": "SrSc2(SeO3)4", "space_group": "P-1", "property": "point defect", "of": {"defect": "Sc vacancy", "site": ["Sc", "1e", 0.5, 0.5, 0]}, "method": {"name": "r²SCAN supercell at one k-point, searched from several starting structures in PBEsol, corrected for its size, and set against HSE06's band edges", "program": "VASP 6.6.1, with our DFT code for the band edges and the permittivity, and pydefect 0.10.1 for the correction"}, "notes": ["Only the nearest neighbours are listed, so longer bonds may be left out.", "The remaining notes are on the crystal's structure and ground state.", "The gap in r²SCAN is typically 20 to 30% too narrow, by our tests."], "caution": "Some of these results are doubtful; see the notes after them.", "structure": {"cell": {"a": 5.323, "b": 7.026, "c": 7.769, "alpha": 85.86, "beta": 89.14, "gamma": 84.6}, "sites": [["Sr", "1a", 0, 0, 0], ["Sc", "1b", 0, 0, 0.5], ["Sc", "1e", 0.5, 0.5, 0], ["Se", "2i", 0.0111, 0.5472, 0.7337], ["Se", "2i", 0.478, 0.1924, 0.6921], ["O", "2i", 0.023, 0.7098, 0.5642], ["O", "2i", 0.1489, 0.6528, 0.8983], ["O", "2i", 0.2365, 0.9385, 0.2835], ["O", "2i", 0.2837, 0.0168, 0.6795], ["O", "2i", 0.3016, 0.4285, 0.2198], ["O", "2i", 0.4161, 0.2388, 0.9029]], "relaxed_in": "r²SCAN", "starting_structure": "a guess, made by putting other elements into another crystal's structure, and relaxing or resizing it with learned potentials"}, "values": {"stable_charges": null, "transition_levels": null, "formation_energy_with_fermi_level_at_valence_band_top_eV": null, "formation_energy_with_fermi_level_in_mid_gap_eV": null}, "ground_state": {"method": "r²SCAN", "program": "our DFT code", "energy_above_hull_meV_per_atom": 2, "magnetic_order": "none"}, "notes_on_the_results": {"notes": ["Charges from +3 to −3 were calculated, in a supercell of 76 atoms whose images lie 10.6 Å apart. There, at one mean-value k-point, away from Γ, VASP relaxed 55 defect structures with PBEsol, and then, with r²SCAN, the best at each charge that the defect held. A relaxation stops, often at its first step in the second functional, once it is predicted to gain under 4 meV more in the first or 8 meV in the second, and that gain is counted. One that runs out of steps may have up to 50 meV left. The size correction (after Kumagai and Oba) uses a static permittivity of 9 to 46 by axis. Of two sites it is on the one that is lowest at a charge of −3, by 0.16 eV in PBEsol. Its other charges were started only there, and on another site its levels may differ.", "The band edges are HSE06's, by our DFT code, 5.6 eV apart. Aligned by the mean electrostatic potential, HSE06's valence-band top lies 0.58 eV below r²SCAN's, and its conduction-band bottom 0.51 eV above r²SCAN's, whose gap is 4.54 eV with the supercell's settings. Unless it is said below, a deep level stays put while those edges move, so its depth changes by that edge's shift.", "The defect's levels aren't settled, since at a charge of +3 the whole cell rearranged. Started from the same rearrangement, the perfect supercell gains nothing that matters in PBEsol, so the rearrangement is the defect's own, and reaches too far for this cell.", "The study goes on without counting those runs of the defect, so none of the numbers below is settled. As the Fermi level rises through the gap, the defect's charge goes from +2 to +1, then −2, then −3. (+2/+1) lies 1.07 eV above the valence-band top and 4.56 eV below the conduction-band bottom. (+1/−2) isn't settled: it comes out 1.39 eV above the valence-band top and 4.24 eV below the conduction-band bottom, but would move towards the trapped hole's level by as much as that one is too deep, divided by its change of charge. The crossing (+1/−3) doesn't depend on that, and lies 1.63 eV above the valence-band top. (−2/−3) lies 2.35 eV above the valence-band top and 3.28 eV below the conduction-band bottom: its hole traps itself on and around one O (one with 1 Se neighbour). That comes from the closed shell's own orbital, counted from the band edge, which avoids the self-interaction that spreads such a carrier. This level moves with that edge, so HSE06's shift is no part of its depth.", "At a charge of −3, its 6 nearest O (at first 2.05 to 2.19 Å away) move by up to 0.7 Å outwards and 0.1 Å inwards. At a charge of +1, one O atom nearby moves 1.3 Å, and then has 1 Se at 1.64 Å and 1 Sc at 2.20 Å, while 8 other O atoms move 0.7 to 1.2 Å, and two O have formed a bond of 1.46 Å. At a charge of +2, with one unpaired electron and 93% of the atoms' spin on two O, one O atom nearby moves 1.3 Å, and then has 1 Se at 1.65 Å and 1 Sc at 2.20 Å, while 6 other O atoms move 0.7 to 1.1 Å, and two O have formed a bond of 1.29 Å. At a charge of −2 the defect has the trapped hole. 41% of its orbital is on one O, with 25% on one Se and 25% in all on two more O nearby. The first O's bond to Se, of 1.63 Å, lengthens by 0.01 Å.", "Formation energy, not settled: 1.05 eV with the Fermi level in mid-gap (1.91 eV at the valence-band top and −7.39 eV at the conduction-band bottom), under the conditions of growth that favour the defect most, with a chemical potential, counted from the element at 0 K, of −8.61 eV for Sc, in equilibrium with O₂ gas at 1000 K and 1 bar, elemental Se and solid Sc₂(SeO₃)₃ from the Materials Project. Under the conditions that favour it least, it costs 0.80 eV more. Where the energy is below zero, the defect would form until it had moved the Fermi level. These energies put the crystal 2 meV per atom above its competing phases of other formulas, which is within the functional's error, so it is taken as level with them, which narrows the chemical potentials' range or fixes them.", "At a charge of −2 the defect can capture an electron from the conduction-band bottom, which frees 3.28 eV. Its luminescence isn't settled, since its levels aren't, so these numbers are only for information. The atoms then move, by 4.6 amu^½ Å in mass-weighted distance, and give 1.09 eV to phonons, so the emission peaks at 2.19 eV. Of that relaxation, 0.34 eV is the correction for the cell's size, mostly for the ions' polarisation beyond it. The motion and its forces are only those within the cell. By the forces that set off that motion, the phonons' mean energy is 69 meV, and so the Huang–Rhys factor is 16. That makes the band 0.65 eV wide at half its height in the cold, and 0.69 eV at 300 K. The two states' parabolas cross 1.1 eV up, which is the classical barrier to capture without light. Any error in HSE06's gap passes into these energies.", "At a charge of +3, +2, +1 and −1 at least one starting structure didn't settle, or rearranged the whole cell, and is left out. At a charge of −1 or above, the vacancy's holes can bond the anions around it in many ways. So further starting structures brought those anions together, or moved one towards the empty site. The most promising new structures, if any, were also relaxed in r²SCAN, and count where it finds them clearly lower. A still lower one isn't ruled out.", "These further numbers aren't settled. A state at a charge of +3 isn't counted, since the whole cell rearranged. If it is counted, then by r²SCAN's own states, at +3, +2, +1, 0, −1, −2 and −3, without the trapped one, (+3/+1) lies 1.36 eV above the valence-band top."], "on_the_method": {"known_error": "This sort of defect wasn't checked systematically, but donors' levels deeper than 0.1 eV were 0.4 eV from measured ones on average, and anion vacancies' 0.6 eV; formation energies were 0.5 eV off for Schottky and Frenkel pairs, nearly all in halides, and a like calculation of neutral oxygen vacancies was 0.8 eV off."}}, "run_times": {"this_property": ["Our DFT code, r²SCAN single point (19 atoms, 36 k-points): 10 s on 4 vCPUs (Intel Xeon).", "Our DFT code, HSE06 single point with band energies (19 atoms, 24 k-points, bands at 4 k-points): 1.9 min on 16 vCPUs (AMD EPYC).", "Our DFT code, r²SCAN single point with band energies (19 atoms, 64 k-points, bands at 4 k-points): 9 s on 16 vCPUs (AMD EPYC).", "Our DFT code, r²SCAN DFPT Γ-point phonons, permittivity and Born charges with their ground state (19 atoms, 36 k-points, further k-points of its own for the field's response): 46 s on 16 vCPUs (AMD EPYC).", "pydefect, finite-size charge corrections, 71 runs: 2 to 7 s each on 4 vCPUs, summing to 3.7 min.", "Its runs, timed or not, include those on the perfect crystal, and any on an element, but not those behind its hull of competing phases."]}}